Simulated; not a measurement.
{"formula": "CdZn3Te4", "space_group": "P-43m", "property": "point defect", "of": {"defect": "N on Te's site"}, "method": {"name": "r²SCAN+rVV10 supercell at one k-point, searched from several starting structures in PBEsol, corrected for its size, and set against HSE06's band edges", "program": "VASP 6.6.1, with our DFT code for the band edges and the permittivity, and pydefect 0.10.1 for the correction", "known_error": "Twenty-four acceptors' levels were 0.26 eV from measured ones on average, and mostly too deep; formation energies were 0.5 eV off for Schottky and Frenkel pairs, nearly all in halides, and a like calculation of neutral oxygen vacancies was 0.8 eV off."}, "notes": ["Charges from +1 to −1 were calculated, in a supercell of 48 atoms whose images lie 10.7 Å apart. There, at one mean-value k-point, away from Γ, VASP relaxed eight defect structures with PBEsol, and then, with r²SCAN+rVV10, the best at each charge that the defect held. A relaxation stops, often at its first step in the second functional, once it is predicted to gain under 4 meV more in the first or 8 meV in the second, and that gain is counted. One that runs out of steps may have up to 50 meV left. The size correction (after Kumagai and Oba) uses a static permittivity of 10.5.", "N₂ is taken as no richer than at 1000 K and 1 bar, and all else is at 0 K.", "Only the nearest neighbours are listed, so longer bonds may be left out.", "The remaining notes are on the crystal's structure and ground state.", "The gap in r²SCAN+rVV10 is typically 20 to 30% too narrow, by our tests.", "With spin–orbit coupling a gap in r²SCAN+rVV10 is usually too narrow, so it needn't be nearer the real one than the gap without."], "caution": "Some of these results are doubtful; see the notes after them.", "structure": {"cell": {"a": 6.192}, "sites": [["Cd", "1a", 0, 0, 0], ["Zn", "3c", 0, 0.5, 0.5], ["Te", "4e", 0.2598, 0.2598, 0.2598]], "relaxed_in": "r²SCAN+rVV10", "starting_structure": "an ordered model of a disordered alloy, made by putting other elements into a structure from the Materials Project or the Crystallography Open Database and relaxing it with the learned potential PET-OMat"}, "values": {"host_band_gap_eV": 2.04, "stable_charges": [0, -1], "transition_levels": [{"charges": "0/-1", "above_valence_band_eV": 0.08, "below_conduction_band_eV": 1.96, "kind": "shallow acceptor"}], "formation_energy_with_fermi_level_at_valence_band_top_eV": {"0": 2.85, "-1": 2.93}, "formation_energy_with_fermi_level_in_mid_gap_eV": 1.91, "growth_for_these_energies": {"favours_the_defect": "most", "chemical_potentials_from_elements_at_0_K_eV": {"N": -1.03, "Te": -1.03}, "in_equilibrium_with": ["the phases into which the crystal would decompose, in its place", "elemental Cd", "N₂ gas at 1000 K and 1 bar", "solid ZnTe from the Materials Project"]}}, "ground_state": {"method": "r²SCAN+rVV10", "program": "our DFT code", "energy_above_hull_meV_per_atom": 11, "magnetic_order": "none"}, "notes_on_the_results": {"notes": ["Aligned by the mean electrostatic potential, HSE06's valence-band top lies 0.25 eV below r²SCAN+rVV10's, and its conduction-band bottom 0.22 eV above r²SCAN+rVV10's, whose gap is 1.57 eV with the supercell's settings. These values leave out spin–orbit coupling, which narrows the ground state's gap by 0.27 eV. Unless it is said below, a deep level stays put while those edges move, so its depth changes by that edge's shift.", "The level (0/−1) is shallow: no deeper state of its hole was found by a search that began in PBEsol, and a hydrogen-like model with a calculated band mass of 0.63 free-electron masses binds it by roughly 0.078 eV.", "At a charge of −1, it has 3 Zn at 1.97 Å and 1 Cd at 2.22 Å, where Te had 3 Zn at 2.65 Å and 1 Cd at 2.79 Å.", "These energies put the crystal 11 meV per atom above its competing phases of other formulas, which is within the functional's error, so it is taken as level with them, which narrows the chemical potentials' range or fixes them.", "With the Fermi level at the valence-band top, the formation energy is 4.16 eV at a charge of +1. By these runs that charge is never stable, and in a larger cell the defect may not keep it."]}, "run_times": {"this_property": ["Our DFT code, r²SCAN single point, 2 runs (8 atoms): 6 s (54 k-points) and 10 s (256 k-points) on 4 vCPUs (AMD EPYC).", "Our DFT code, r²SCAN single point with band energies, 3 runs (8 atoms): from 6 s (5×5×5 k-mesh, bands at 4 k-points) to 10 s (54 k-points, bands at 19 k-points) on 4 vCPUs (AMD EPYC), summing to 25 s.", "Our DFT code, HSE06 single point with band energies (8 atoms, 54 k-points, bands at 1 k-point): 18 s on 16 vCPUs (AMD EPYC).", "Our DFT code, r²SCAN DFPT Γ-point phonons, permittivity and Born charges with their ground state (8 atoms, 54 k-points, 6×6×6 k-mesh for the density and further k-points of its own for the field's response): 75 s on 4 vCPUs (AMD EPYC).", "pydefect, finite-size charge corrections, 7 runs: 1 to 2 s each on 4 vCPUs (AMD EPYC), summing to 12 s.", "Its runs, timed or not, include those on the perfect crystal, and any on an element, but not those behind its hull of competing phases."]}}